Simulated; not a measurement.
{"material": "amorphous Ti₀.₆Al₀.₄O₁.₈ on Ge", "family": "amorphous insulators on silicon, germanium and other cubic channels", "design": {"channel": "Ge", "host": "Ti", "guest": "Al", "share": 0.4, "nitrogen": 0}, "what": "one periodic stack of amorphous Ti₀.₆Al₀.₄O₁.₈ and Ge(001), with two interfaces", "formula": "Al20Ti30Ge88O106", "method": "A stack is periodic, with two abrupt interfaces on Ge(001), and has no native oxide, interlayer, hydrogen or fixed charge. The insulator has just enough extra anions to take the electrons of the faces' cut bonds. The insulator was melted and quenched between the faces by the learned potential PET-MAD, with every mass set to 25 u, under restraints that keep the channel whole, its back bonds free of anions, the anions apart and the film unpolarised. Then r²SCAN relaxed it for up to about eight steps at one k-point, with the channel's inner planes held, and lined up the two sides by the potentials at their atoms. The insulator's edges are medians over 6 cells of the glass alone, which PET-MAD quenched and r²SCAN relaxed. They are from PBE0 with 1/ε∞ of exact exchange, in one snapshot of PET-MAD's zero-point and 300 K vibrations. The channel's edges are HSE06's at r²SCAN's lattice, with the valence edge raised as spin–orbit coupling raises r²SCAN's. The code is our DFT code, but for the channel's lattice and spin–orbit shift and the glass's ε∞, which are VASP's.", "check_against_measurements": {"summary": "This method failed its check, against internal photoemission from one group on 12 channels and photoemission from seven groups on silicon. Between channels, a change in the insulator's conduction edge over the channel's valence edge was 0.68 eV off (root mean square), where 0.5 was allowed and predicting no change gives 0.70. A change of insulator was 0.69 eV off for electrons, against 0.64, and 0.87 for holes, against 0.92. Without silica, both were about twice as far off as predicting no change. Against internal photoemission, the conduction edges of insulators other than silica lay 0.5 eV too low on silicon, on average, and 0.5 eV too high on germanium. Barriers for holes were 0.7 eV too high on average, and Al₂O₃'s and HfO₂'s on silicon 0.9 to 2.3 eV too high. Nine of the alloy channels weren't compared, SiGe among them. The channel's gap, which the barrier for electrons subtracts, is unchecked, as are the density, the permittivity and the bonds.", "properties": {}}, "caveats": ["The potential feels no long-range field, and it sets where the ions near the interface end up, and so the interface's dipole. Melting eight pairs again in r²SCAN moved their mean barriers by up to 0.7 eV, and the standard errors leave that out.", "A stack has a gap if r²SCAN gives it over 0.3 eV at its one k-point. The others are averaged in, and the mean is unsound if they are the majority.", "By our own rule, a cell is partly crystallised if its cations' strongest Bragg peak is over half a perfect crystal's. Glassy ones have 0.15 to 0.4 of it, and some lie between.", "The hybrid's gaps of these glasses can miss those of real films by about 2 eV either way. Silica's is 9.9 eV against a measured 8.9 (Afanas'ev and Stesmans, 2000)."], "this_stack": {"electron_barrier_ev": 1.138, "hole_barrier_ev": 3.59, "r2scan_gap_at_one_k_point_ev": 0.873}, "mean_of_all_stacks": {"electron_barrier_ev": 1.26, "hole_barrier_ev": 3.468, "percent_with_a_gap": 100.0}, "partly_crystallised": false, "strongest_bragg_peak_of_the_cations": 0.225, "mean_atom_of_the_channel_faces": {"bonds_to_insulator_anions": 2.0, "bonds_to_insulator_cations": 0.0, "bonds_along_the_face": 0.0, "share_with_under_four_bonds": 0.0}, "largest_force_left_ev_angstrom": 0.099, "quench_ps": 14.1, "structure_from_learned_potential": {"lattice_angstrom": [[11.361, 0.0, 0.0], [0.0, 11.361, 0.0], [0.0, 0.0, 31.621]], "sites_fractional": [["Ge", 0.0227, 0.0123, 0.4585], ["Ge", 0.2217, 0.239, 0.4557], ["Ge", 0.0022, 0.5158, 0.4397], ["Ge", 0.2175, 0.7152, 0.456], ["Ge", 0.5284, 0.0155, 0.453], ["Ge", 0.7419, 0.2274, 0.4429], ["Ge", 0.5177, 0.5292, 0.4476], ["Ge", 0.7321, 0.7258, 0.4432], ["Ge", 0.1234, 0.3706, 0.4039], ["Ge", 0.3728, 0.126, 0.412], ["Ge", 0.1261, 0.8715, 0.4103], ["Ge", 0.3691, 0.631, 0.4058], ["Ge", 0.6234, 0.3768, 0.4052], ["Ge", 0.8855, 0.1103, 0.4052], ["Ge", 0.6218, 0.8739, 0.404], ["Ge", 0.8697, 0.6274, 0.3966], ["Ge", 0.9987, 0.246, 0.3599], ["Ge", 0.2509, 0.9986, 0.3638], ["Ge", 0.0028, 0.7573, 0.3596], ["Ge", 0.2513, 0.4985, 0.3606], ["Ge", 0.4951, 0.2485, 0.3622], ["Ge", 0.7506, 0.9966, 0.36], ["Ge", 0.4949, 0.7519, 0.3598], ["Ge", 0.7464, 0.4949, 0.3577], ["Ge", 0.125, 0.125, 0.3144], ["Ge", 0.375, 0.375, 0.3144], ["Ge", 0.125, 0.625, 0.3144], ["Ge", 0.375, 0.875, 0.3144], ["Ge", 0.625, 0.125, 0.3144], ["Ge", 0.875, 0.375, 0.3144], ["Ge", 0.625, 0.625, 0.3144], ["Ge", 0.875, 0.875, 0.3144], ["Ge", 0.0, 0.0, 0.2695], ["Ge", 0.25, 0.25, 0.2695], ["Ge", 0.0, 0.5, 0.2695], ["Ge", 0.25, 0.75, 0.2695], ["Ge", 0.5, 0.0, 0.2695], ["Ge", 0.75, 0.25, 0.2695], ["Ge", 0.5, 0.5, 0.2695], ["Ge", 0.75, 0.75, 0.2695], ["Ge", 0.125, 0.375, 0.2245], ["Ge", 0.375, 0.125, 0.2245], ["Ge", 0.125, 0.875, 0.2245], ["Ge", 0.375, 0.625, 0.2245], ["Ge", 0.625, 0.375, 0.2245], ["Ge", 0.875, 0.125, 0.2245], ["Ge", 0.625, 0.875, 0.2245], ["Ge", 0.875, 0.625, 0.2245], ["Ge", 0.0, 0.25, 0.1796], ["Ge", 0.25, 0.0, 0.1796], ["Ge", 0.0, 0.75, 0.1796], ["Ge", 0.25, 0.5, 0.1796], ["Ge", 0.5, 0.25, 0.1796], ["Ge", 0.75, 0.0, 0.1796], ["Ge", 0.5, 0.75, 0.1796], ["Ge", 0.75, 0.5, 0.1796], ["Ge", 0.125, 0.125, 0.1347], ["Ge", 0.375, 0.375, 0.1347], ["Ge", 0.125, 0.625, 0.1347], ["Ge", 0.375, 0.875, 0.1347], ["Ge", 0.625, 0.125, 0.1347], ["Ge", 0.875, 0.375, 0.1347], ["Ge", 0.625, 0.625, 0.1347], ["Ge", 0.875, 0.875, 0.1347], ["Ge", 0.0018, 0.0009, 0.0875], ["Ge", 0.2515, 0.2469, 0.0883], ["Ge", 0.0024, 0.503, 0.0894], ["Ge", 0.2534, 0.7431, 0.0892], ["Ge", 0.4994, 0.004, 0.0887], ["Ge", 0.752, 0.2461, 0.0886], ["Ge", 0.5075, 0.4956, 0.0897], ["Ge", 0.7489, 0.7491, 0.0906], ["Ge", 0.132, 0.3799, 0.0453], ["Ge", 0.3769, 0.1254, 0.0408], ["Ge", 0.1267, 0.8669, 0.0451], ["Ge", 0.3879, 0.6212, 0.0455], ["Ge", 0.6271, 0.3682, 0.0436], ["Ge", 0.8782, 0.1296, 0.0409], ["Ge", 0.6261, 0.8754, 0.0467], ["Ge", 0.8716, 0.6256, 0.046], ["Ge", 0.9909, 0.2798, 0.9995], ["Ge", 0.275, 0.9661, 0.0013], ["Ge", 0.9738, 0.7706, 0.0019], ["Ge", 0.2883, 0.4749, 0.0018], ["Ge", 0.4926, 0.2625, 0.9944], ["Ge", 0.7618, 0.9813, 0.9998], ["Ge", 0.4931, 0.7647, 0.0011], ["Ge", 0.7716, 0.4781, 0.0017], ["Ti", 0.1353, 0.9948, 0.6918], ["O", 0.3126, 0.4386, 0.8163], ["O", 0.603, 0.5548, 0.5593], ["Ti", 0.7177, 0.4906, 0.588], ["O", 0.4281, 0.483, 0.4898], ["O", 0.9146, 0.1653, 0.7464], ["O", 0.4864, 0.2768, 0.6488], ["Ti", 0.3548, 0.3637, 0.6235], ["O", 0.5181, 0.2807, 0.8198], ["O", 0.2342, 0.5591, 0.9595], ["O", 0.8757, 0.5216, 0.5647], ["Ti", 0.3908, 0.1495, 0.6751], ["O", 0.8871, 0.5451, 0.8902], ["O", 0.181, 0.1629, 0.8846], ["O", 0.7599, 0.9337, 0.8541], ["Ti", 0.9725, 0.6253, 0.7832], ["O", 0.4131, 0.826, 0.661], ["Ti", 0.2166, 0.573, 0.9031], ["Ti", 0.8167, 0.2816, 0.7496], ["O", 0.9807, 0.5725, 0.6486], ["Ti", 0.8376, 0.9417, 0.9025], ["Al", 0.8734, 0.1959, 0.8534], ["O", 0.4317, 0.4505, 0.7407], ["Ti", 0.4576, 0.4477, 0.7947], ["Ti", 0.9447, 0.6689, 0.5934], ["O", 0.9689, 0.3133, 0.8711], ["O", 0.5758, 0.0337, 0.7945], ["O", 0.8233, 0.6264, 0.8033], ["O", 0.7884, 0.1321, 0.8933], ["O", 0.1853, 0.8411, 0.6593], ["O", 0.3297, 0.742, 0.5868], ["O", 0.8819, 0.3805, 0.9814], ["O", 0.6983, 0.3616, 0.8832], ["Al", 0.4308, 0.7279, 0.8478], ["O", 0.9046, 0.4616, 0.4778], ["O", 0.5103, 0.619, 0.6375], ["O", 0.0295, 0.878, 0.7107], ["O", 0.6322, 0.7867, 0.7995], ["Ti", 0.5572, 0.8967, 0.6671], ["O", 0.0799, 0.6301, 0.8832], ["O", 0.1349, 0.1501, 0.7212], ["Al", 0.67, 0.2302, 0.5311], ["Ti", 0.3002, 0.8879, 0.6135], ["O", 0.1849, 0.6468, 0.6928], ["O", 0.3317, 0.2697, 0.5773], ["O", 0.0233, 0.7718, 0.7962], ["O", 0.2753, 0.2656, 0.6679], ["Ti", 0.0395, 0.7426, 0.6809], ["Ti", 0.6623, 0.2875, 0.6671], ["O", 0.0285, 0.3316, 0.5384], ["O", 0.0714, 0.2453, 0.955], ["O", 0.7131, 0.5306, 0.955], ["Al", 0.6459, 0.1167, 0.9153], ["O", 0.987, 0.0175, 0.9103], ["Ti", 0.1385, 0.5128, 0.6374], ["O", 0.1097, 0.6039, 0.4647], ["O", 0.2955, 0.0305, 0.6588], ["O", 0.7898, 0.2611, 0.4953], ["Ti", 0.9191, 0.4708, 0.6988], ["O", 0.6628, 0.6097, 0.8756], ["O", 0.634, 0.1279, 0.4657], ["Ti", 0.0483, 0.023, 0.5889], ["Ti", 0.2942, 0.7818, 0.7009], ["O", 0.5575, 0.7173, 0.9553], ["O", 0.819, 0.797, 0.4796], ["O", 0.0585, 0.0415, 0.6474], ["Ti", 0.4731, 0.6369, 0.5858], ["O", 0.5066, 0.9538, 0.5038], ["Ti", 0.4042, 0.3719, 0.5313], ["Al", 0.1752, 0.4058, 0.794], ["Al", 0.1696, 0.2853, 0.5588], ["O", 0.7574, 0.6359, 0.6183], ["O", 0.2555, 0.3053, 0.5063], ["O", 0.5941, 0.6542, 0.727], ["O", 0.9815, 0.9586, 0.5084], ["O", 0.2524, 0.7479, 0.5078], ["O", 0.8258, 0.7931, 0.568], ["O", 0.4206, 0.1438, 0.7329], ["O", 0.1187, 0.2635, 0.7983], ["O", 0.7456, 0.3389, 0.5638], ["O", 0.1671, 0.8952, 0.5789], ["Al", 0.3063, 0.5273, 0.7158], ["O", 0.9568, 0.8283, 0.8728], ["Al", 0.7101, 0.7859, 0.6047], ["O", 0.5641, 0.1999, 0.9513], ["O", 0.1171, 0.9882, 0.7813], ["O", 0.337, 0.6518, 0.8802], ["O", 0.1533, 0.4211, 0.8901], ["O", 0.9807, 0.6293, 0.7267], ["O", 0.2185, 0.9976, 0.9515], ["Al", 0.1769, 0.7417, 0.5569], ["O", 0.1734, 0.9218, 0.8526], ["O", 0.8866, 0.895, 0.9859], ["O", 0.6664, 0.9429, 0.6139], ["Al", 0.6414, 0.7369, 0.9109], ["O", 0.2987, 0.4895, 0.6603], ["O", 0.6395, 0.4653, 0.8022], ["O", 0.5493, 0.8959, 0.7269], ["O", 0.3463, 0.0748, 0.815], ["O", 0.3852, 0.8286, 0.8083], ["O", 0.2771, 0.902, 0.7369], ["O", 0.1742, 0.3953, 0.6016], ["O", 0.6569, 0.0902, 0.5552], ["O", 0.0575, 0.3891, 0.6769], ["O", 0.5571, 0.0636, 0.8721], ["Al", 0.6135, 0.9239, 0.8377], ["O", 0.66, 0.2112, 0.7273], ["O", 0.3863, 0.868, 0.9845], ["Ti", 0.5147, 0.7497, 0.7585], ["Al", 0.0134, 0.4755, 0.8672], ["Ti", 0.8908, 0.3867, 0.5283], ["Al", 0.7448, 0.4924, 0.9035], ["Ti", 0.67, 0.6236, 0.8172], ["O", 0.7829, 0.5609, 0.699], ["O", 0.5712, 0.784, 0.5735], ["Ti", 0.5505, 0.9478, 0.5595], ["O", 0.0094, 0.708, 0.9544], ["O", 0.5459, 0.8124, 0.8734], ["O", 0.0606, 0.5044, 0.8127], ["O", 0.1213, 0.1284, 0.4723], ["O", 0.4886, 0.6217, 0.8089], ["Ti", 0.5624, 0.078, 0.737], ["O", 0.3855, 0.3697, 0.9773], ["Ti", 0.0513, 0.1371, 0.7777], ["O", 0.9581, 0.078, 0.826], ["O", 0.7814, 0.2558, 0.8105], ["O", 0.6272, 0.6283, 0.467], ["O", 0.2042, 0.4179, 0.7389], ["Al", 0.9072, 0.8264, 0.5223], ["O", 0.6702, 0.7816, 0.6628], ["O", 0.9602, 0.7871, 0.6337], ["O", 0.5455, 0.0598, 0.675], ["O", 0.9135, 0.4151, 0.7541], ["Al", 0.7509, 0.0688, 0.5999], ["O", 0.4234, 0.9773, 0.5898], ["O", 0.7914, 0.7754, 0.9173], ["Al", 0.9388, 0.6961, 0.9051], ["O", 0.6584, 0.4406, 0.6425], ["Al", 0.0971, 0.2794, 0.9026], ["O", 0.5298, 0.2877, 0.5235], ["Al", 0.662, 0.335, 0.8321], ["Ti", 0.0206, 0.907, 0.8283], ["Ti", 0.2743, 0.9464, 0.7997], ["O", 0.7251, 0.1855, 0.6344], ["Al", 0.1598, 0.2988, 0.7033], ["O", 0.128, 0.1423, 0.5719], ["Al", 0.486, 0.1302, 0.8286], ["O", 0.3681, 0.6708, 0.7344], ["Ti", 0.1429, 0.0219, 0.9026], ["O", 0.0199, 0.7335, 0.5422], ["O", 0.7071, 0.9919, 0.946], ["Ti", 0.6604, 0.6102, 0.6719], ["O", 0.1244, 0.6319, 0.5959], ["O", 0.8113, 0.3387, 0.6913], ["O", 0.3997, 0.4785, 0.5793], ["O", 0.8929, 0.0444, 0.5846]]}, "structure_after_r2scan": {"lattice_angstrom": [[11.361, 0.0, 0.0], [0.0, 11.361, 0.0], [0.0, 0.0, 31.621]], "sites_fractional": [["Ge", 0.0243, 0.0117, 0.4586], ["Ge", 0.2208, 0.2385, 0.4533], ["Ge", 0.0013, 0.517, 0.4392], ["Ge", 0.2192, 0.7122, 0.4551], ["Ge", 0.5288, 0.0206, 0.4518], ["Ge", 0.742, 0.229, 0.4409], ["Ge", 0.5206, 0.5332, 0.4472], ["Ge", 0.7329, 0.7302, 0.4423], ["Ge", 0.1203, 0.3708, 0.4036], ["Ge", 0.3735, 0.1282, 0.4113], ["Ge", 0.1266, 0.8696, 0.4111], ["Ge", 0.3706, 0.6301, 0.4054], ["Ge", 0.6245, 0.3793, 0.4054], ["Ge", 0.8852, 0.1095, 0.4056], ["Ge", 0.6217, 0.8768, 0.4038], ["Ge", 0.8701, 0.6296, 0.3966], ["Ge", 0.9981, 0.2451, 0.3591], ["Ge", 0.2505, 0.9986, 0.3633], ["Ge", 0.0033, 0.7579, 0.3589], ["Ge", 0.2507, 0.4982, 0.3601], ["Ge", 0.497, 0.2504, 0.3615], ["Ge", 0.7509, 0.9969, 0.3591], ["Ge", 0.4951, 0.7525, 0.3592], ["Ge", 0.7474, 0.4964, 0.3572], ["Ge", 0.125, 0.125, 0.3144], ["Ge", 0.375, 0.375, 0.3144], ["Ge", 0.125, 0.625, 0.3144], ["Ge", 0.375, 0.875, 0.3144], ["Ge", 0.625, 0.125, 0.3144], ["Ge", 0.875, 0.375, 0.3144], ["Ge", 0.625, 0.625, 0.3144], ["Ge", 0.875, 0.875, 0.3144], ["Ge", 0.0, 0.0, 0.2695], ["Ge", 0.25, 0.25, 0.2695], ["Ge", 0.0, 0.5, 0.2695], ["Ge", 0.25, 0.75, 0.2695], ["Ge", 0.5, 0.0, 0.2695], ["Ge", 0.75, 0.25, 0.2695], ["Ge", 0.5, 0.5, 0.2695], ["Ge", 0.75, 0.75, 0.2695], ["Ge", 0.125, 0.375, 0.2245], ["Ge", 0.375, 0.125, 0.2245], ["Ge", 0.125, 0.875, 0.2245], ["Ge", 0.375, 0.625, 0.2245], ["Ge", 0.625, 0.375, 0.2245], ["Ge", 0.875, 0.125, 0.2245], ["Ge", 0.625, 0.875, 0.2245], ["Ge", 0.875, 0.625, 0.2245], ["Ge", 0.0, 0.25, 0.1796], ["Ge", 0.25, 0.0, 0.1796], ["Ge", 0.0, 0.75, 0.1796], ["Ge", 0.25, 0.5, 0.1796], ["Ge", 0.5, 0.25, 0.1796], ["Ge", 0.75, 0.0, 0.1796], ["Ge", 0.5, 0.75, 0.1796], ["Ge", 0.75, 0.5, 0.1796], ["Ge", 0.125, 0.125, 0.1347], ["Ge", 0.375, 0.375, 0.1347], ["Ge", 0.125, 0.625, 0.1347], ["Ge", 0.375, 0.875, 0.1347], ["Ge", 0.625, 0.125, 0.1347], ["Ge", 0.875, 0.375, 0.1347], ["Ge", 0.625, 0.625, 0.1347], ["Ge", 0.875, 0.875, 0.1347], ["Ge", 0.9998, 0.0015, 0.0878], ["Ge", 0.2511, 0.2474, 0.0886], ["Ge", 0.0021, 0.5033, 0.0889], ["Ge", 0.2509, 0.745, 0.0895], ["Ge", 0.5004, 0.0031, 0.0889], ["Ge", 0.7505, 0.2477, 0.089], ["Ge", 0.5053, 0.4976, 0.0901], ["Ge", 0.7486, 0.7492, 0.0906], ["Ge", 0.13, 0.3777, 0.0443], ["Ge", 0.3784, 0.1264, 0.0413], ["Ge", 0.124, 0.8686, 0.0447], ["Ge", 0.3838, 0.6224, 0.0455], ["Ge", 0.6262, 0.3716, 0.0439], ["Ge", 0.875, 0.1299, 0.0408], ["Ge", 0.6251, 0.8737, 0.0457], ["Ge", 0.8713, 0.6278, 0.0449], ["Ge", 0.9865, 0.2784, 0.9991], ["Ge", 0.2738, 0.969, 0.003], ["Ge", 0.9717, 0.774, 0.0007], ["Ge", 0.2859, 0.4752, 0.002], ["Ge", 0.4923, 0.265, 0.9953], ["Ge", 0.7613, 0.9815, 0.9994], ["Ge", 0.4879, 0.7654, 0.0011], ["Ge", 0.7697, 0.4801, 0.0015], ["Ti", 0.1252, 0.0034, 0.6838], ["O", 0.3049, 0.4429, 0.8134], ["O", 0.5997, 0.5591, 0.5589], ["Ti", 0.7147, 0.4913, 0.5866], ["O", 0.428, 0.494, 0.4902], ["O", 0.9038, 0.1584, 0.7435], ["O", 0.4802, 0.2827, 0.6477], ["Ti", 0.3486, 0.368, 0.6216], ["O", 0.5123, 0.2861, 0.8172], ["O", 0.2298, 0.5588, 0.9593], ["O", 0.873, 0.5204, 0.5656], ["Ti", 0.3852, 0.1544, 0.6733], ["O", 0.8804, 0.5459, 0.8894], ["O", 0.18, 0.1709, 0.8836], ["O", 0.749, 0.9358, 0.8551], ["Ti", 0.9719, 0.6441, 0.7849], ["O", 0.4105, 0.836, 0.6597], ["Ti", 0.2087, 0.5771, 0.9034], ["Ti", 0.8108, 0.2782, 0.7475], ["O", 0.976, 0.5716, 0.6483], ["Ti", 0.8309, 0.9392, 0.9017], ["Al", 0.8658, 0.2008, 0.8519], ["O", 0.4226, 0.4607, 0.7384], ["Ti", 0.4497, 0.4544, 0.7922], ["Ti", 0.9412, 0.6696, 0.5939], ["O", 0.9634, 0.3172, 0.8687], ["O", 0.5679, 0.0372, 0.7936], ["O", 0.8204, 0.6345, 0.8035], ["O", 0.7868, 0.1346, 0.893], ["O", 0.1833, 0.8448, 0.6581], ["O", 0.326, 0.7438, 0.5867], ["O", 0.88, 0.3825, 0.9817], ["O", 0.6922, 0.3644, 0.8805], ["Al", 0.4238, 0.7297, 0.8472], ["O", 0.8999, 0.4718, 0.4782], ["O", 0.5062, 0.6225, 0.6374], ["O", 0.0265, 0.8882, 0.7089], ["O", 0.6262, 0.7918, 0.7998], ["Ti", 0.5551, 0.9023, 0.6656], ["O", 0.073, 0.6333, 0.882], ["O", 0.1242, 0.152, 0.7172], ["Al", 0.6637, 0.2315, 0.5265], ["Ti", 0.2949, 0.8907, 0.6112], ["O", 0.1831, 0.6599, 0.6981], ["O", 0.328, 0.2732, 0.5761], ["O", 0.023, 0.7868, 0.7981], ["O", 0.2708, 0.2719, 0.6673], ["Ti", 0.0363, 0.7473, 0.683], ["Ti", 0.6559, 0.2918, 0.6659], ["O", 0.0244, 0.3303, 0.535], ["O", 0.0561, 0.2382, 0.9523], ["O", 0.7082, 0.5282, 0.9544], ["Al", 0.644, 0.1203, 0.9152], ["O", 0.9898, 0.0117, 0.8988], ["Ti", 0.1278, 0.5056, 0.6344], ["O", 0.1119, 0.6007, 0.4641], ["O", 0.2877, 0.0376, 0.656], ["O", 0.7895, 0.2648, 0.4933], ["Ti", 0.9139, 0.4705, 0.6986], ["O", 0.6559, 0.6116, 0.8746], ["O", 0.633, 0.1341, 0.4665], ["Ti", 0.04, 0.0239, 0.5777], ["Ti", 0.292, 0.7948, 0.7012], ["O", 0.5479, 0.7154, 0.9546], ["O", 0.8194, 0.805, 0.4786], ["O", 0.0513, 0.0372, 0.6383], ["Ti", 0.4702, 0.6401, 0.5853], ["O", 0.5049, 0.9562, 0.5024], ["Ti", 0.4005, 0.3782, 0.5289], ["Al", 0.1658, 0.4119, 0.7913], ["Al", 0.1668, 0.2854, 0.5546], ["O", 0.7541, 0.6404, 0.6173], ["O", 0.2542, 0.3092, 0.5038], ["O", 0.5962, 0.6601, 0.7266], ["O", 0.9887, 0.9585, 0.511], ["O", 0.252, 0.7438, 0.5074], ["O", 0.8264, 0.7982, 0.5681], ["O", 0.413, 0.1466, 0.7312], ["O", 0.1108, 0.268, 0.7935], ["O", 0.7364, 0.3422, 0.5609], ["O", 0.163, 0.8935, 0.5766], ["Al", 0.2953, 0.5392, 0.7139], ["O", 0.9428, 0.8237, 0.8711], ["Al", 0.7081, 0.7911, 0.6036], ["O", 0.5647, 0.2045, 0.9517], ["O", 0.1133, 0.9943, 0.7837], ["O", 0.3302, 0.6506, 0.8789], ["O", 0.145, 0.425, 0.8903], ["O", 0.9746, 0.637, 0.7279], ["O", 0.2116, 0.004, 0.9537], ["Al", 0.1732, 0.7393, 0.5557], ["O", 0.1748, 0.9272, 0.8549], ["O", 0.8879, 0.9002, 0.9828], ["O", 0.666, 0.9489, 0.6123], ["Al", 0.6324, 0.7373, 0.9106], ["O", 0.2836, 0.4972, 0.6581], ["O", 0.6344, 0.4712, 0.7997], ["O", 0.5496, 0.9011, 0.7254], ["O", 0.3415, 0.0816, 0.8152], ["O", 0.3798, 0.8341, 0.8091], ["O", 0.2778, 0.9118, 0.738], ["O", 0.1659, 0.3916, 0.5981], ["O", 0.6486, 0.0962, 0.5538], ["O", 0.0497, 0.3866, 0.6748], ["O", 0.5526, 0.0696, 0.8717], ["Al", 0.6032, 0.9265, 0.8374], ["O", 0.6516, 0.2146, 0.7255], ["O", 0.381, 0.8691, 0.9844], ["Ti", 0.5135, 0.7543, 0.757], ["Al", 0.0076, 0.4797, 0.8657], ["Ti", 0.8865, 0.3886, 0.5265], ["Al", 0.7377, 0.4935, 0.9025], ["Ti", 0.666, 0.6278, 0.8161], ["O", 0.7807, 0.5638, 0.6978], ["O", 0.5688, 0.7882, 0.5734], ["Ti", 0.5466, 0.9515, 0.5578], ["O", 0.0042, 0.7088, 0.9532], ["O", 0.5376, 0.815, 0.8735], ["O", 0.054, 0.511, 0.8112], ["O", 0.1224, 0.1283, 0.4712], ["O", 0.4826, 0.6262, 0.8076], ["Ti", 0.5548, 0.081, 0.7356], ["O", 0.3835, 0.3704, 0.9779], ["Ti", 0.0444, 0.1383, 0.7746], ["O", 0.9497, 0.0864, 0.8235], ["O", 0.7741, 0.2581, 0.8086], ["O", 0.6297, 0.6319, 0.467], ["O", 0.1953, 0.4256, 0.7365], ["Al", 0.9068, 0.8256, 0.5218], ["O", 0.6675, 0.7863, 0.6614], ["O", 0.9577, 0.7857, 0.6347], ["O", 0.539, 0.0655, 0.6735], ["O", 0.9125, 0.407, 0.7522], ["Al", 0.7454, 0.077, 0.5974], ["O", 0.418, 0.9805, 0.5876], ["O", 0.7822, 0.7757, 0.9176], ["Al", 0.9308, 0.696, 0.9046], ["O", 0.6548, 0.4447, 0.6413], ["Al", 0.0892, 0.2831, 0.9015], ["O", 0.5241, 0.2928, 0.5198], ["Al", 0.6555, 0.3406, 0.8293], ["Ti", 0.018, 0.9239, 0.8337], ["Ti", 0.2705, 0.9524, 0.7999], ["O", 0.7191, 0.1902, 0.6332], ["Al", 0.1537, 0.3023, 0.7024], ["O", 0.13, 0.1391, 0.565], ["Al", 0.4816, 0.1364, 0.828], ["O", 0.3703, 0.6808, 0.7324], ["Ti", 0.1474, 0.0301, 0.903], ["O", 0.0165, 0.7306, 0.5416], ["O", 0.7041, 0.9949, 0.9458], ["Ti", 0.6592, 0.6151, 0.6703], ["O", 0.1199, 0.6313, 0.5954], ["O", 0.804, 0.3416, 0.6902], ["O", 0.3954, 0.4818, 0.5788], ["O", 0.8867, 0.062, 0.5798]]}, "definitions": "The barrier for holes is the channel's valence edge less the insulator's, and that for electrons is the insulator's conduction edge less the channel's. By our own rule, the glass's valence edge passes over one filled level for every 20 anions, which in oxides usually puts it 0.2 to 0.7 eV under the highest, and with nitrogen can put it further. Its conduction edge passes over up to as many empty levels that are spread over fewer than ten atoms.", "run_times": ["r²SCAN and HSE06 on the channel's crystal in our DFT code (8 atoms): 44 s on 16 vCPUs (Intel Xeon).", "melt, quench and vibrations of the glass with PET-MAD, 6 runs (112 atoms): 2,667 to 2,996 s each on 4 vCPUs (AMD EPYC).", "r²SCAN relaxation of the glass in our DFT code, 6 runs (112 atoms): 187 to 575 s each on 16 vCPUs (AMD EPYC, Intel Xeon).", "levels of the glass in our DFT code, once with HSE06 and twice with dielectric-dependent PBE0, 6 runs (112 atoms): 313 to 1,207 s each on 16 vCPUs (AMD EPYC, Intel Xeon).", "melt and quench of the insulator on the channel with PET-MAD, 10 runs (244 atoms): 1,110 to 1,631 s each on 16 vCPUs (AMD EPYC, Intel Xeon).", "r²SCAN relaxation of the stack in our DFT code, 10 runs (244 atoms): 225 to 374 s each on 16 vCPUs (AMD EPYC, Intel Xeon)."]}